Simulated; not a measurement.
{"formula": "CaF2", "space_group": "Fm-3m", "property": "relaxed structure and ground state", "method": {"name": "B3LYP", "program": "dft", "in_general": "The crystal is relaxed with density functional theory in a plane-wave PAW code, using B3LYP, a hybrid functional that was fitted to molecules, with a fifth of exact exchange, with spin. DFT starts from a learned potential's guess (PET-MAD or PET-OMat) where that lies near the starting structure, and from the starting structure too where the guess goes far. A few collinear magnetic orders are tried wherever a moment survives, and the relaxation keeps the starting symmetry unless such an order lowers it. All this is at 0 K, for perfectly ordered crystals, without zero-point energy, spin–orbit coupling, a Hubbard U or long-range dispersion forces. Here r²SCAN relaxes each crystal first and searches its magnetic orders. B3LYP then relaxes it again on a coarser k-mesh, and its energy is corrected to the usual mesh by the change that r²SCAN shows between the two. In HSE06, where we tested it, that leaves an error of about 2 meV per atom in an insulator, and up to 20 in a metal. Where both functionals give a crystal no moments and a gap of over 0.15 eV, and r²SCAN shows that the coarser mesh displaces its structure, that is corrected in the same way."}, "structure": {"cell": {"a": 5.497}, "sites": [["Ca", "4a", 0, 0, 0], ["F", "8c", 0.25, 0.25, 0.25]], "relaxed_in": "B3LYP", "starting_structure": "a measured one from the Crystallography Open Database", "before_relaxation": {"space_group": "Fm-3m", "cell": {"a": 5.463}, "sites": [["Ca", "4a", 0, 0, 0], ["F", "8c", 0.25, 0.25, 0.25]]}}, "values": {"volume_Å3_per_atom": 13.84, "density_g_per_cm3": 3.12, "formation_energy_eV_per_atom": -4.266, "band_gap_eV": 9.5, "least_direct_gap_eV": 9.76, "magnetic_order": "none"}, "measured": ["Measured at 298 K: a = 5.463 Å (Schreyer et al., Journal of Applied Crystallography, 2014; COD 2300449). The relaxed volume is 1.9% larger."], "notes_on_the_results": {"notes": ["Relaxed CaF₂: space group Fm-3m, 3 atoms in the primitive cell, 13.84 Å³ per atom, 3.12 g/cm³", "Neighbours: Ca has 8 F at 2.38 Å [CaF₈ cube]. F has 4 Ca at 2.38 Å. The shortest Ca–Ca distance is 3.89 Å.", "Formation energy: −4.266 eV per atom, from fcc Ca (space group Fm-3m) and F₂ molecules.", "Magnetism: no moments.", "r²SCAN had relaxed the crystal to 13.41 Å³ per atom.", "Band gap (B3LYP): 9.50 eV, indirect, from X to Γ. The least direct gap is 9.76 eV, at Γ. On this structure r²SCAN's gap is 7.84 eV, and its least direct gap is 8.10 eV."]}, "run_times": {"this_calculation": ["r²SCAN single point, 4 runs (3 atoms): from 1 s to 3 s (both of those: 1,024 k-points) on 4 vCPUs (Intel Xeon), summing to 8 s.", "r²SCAN relaxation (3 atoms, 6×6×6 k-mesh, 4 steps): 2 s on 4 vCPUs (Intel Xeon).", "B3LYP relaxation (3 atoms, 4×4×4 k-mesh, 4 steps): 4 s on 16 vCPUs (Intel Xeon).", "r²SCAN single point with band energies, 2 runs (3 atoms, 6×6×6 k-mesh): 2 s (bands at 12 k-points) and 3 s (bands at 68 k-points) on 4 vCPUs (Intel Xeon).", "B3LYP single point with band energies (3 atoms, 5×5×5 k-mesh, bands at 1 k-point): 22 s on 16 vCPUs (Intel Xeon).", "Together these used 7.9 vCPU-minutes."]}}